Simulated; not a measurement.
{"formula": "K2Pt(CN)4Cl2", "space_group": "P2_1/c", "property": "relaxed structure and formation energy", "method": {"name": "r²SCAN", "program": "dft", "known_error": "On compounds other than oxides and halides in our tests, it missed measured formation enthalpies by 0.06 eV per atom and volumes by 1.6% on average. Its competing phases and elements may have used any of our builds. Put on one zero, their energies agreed within 0.13 meV per atom in nine of ten, but about one magnetic run in fifty ended in another state."}, "notes": ["A learned potential took the relaxation's first steps, and DFT finished it. No distortion of lower symmetry was looked for, except any that an order of spins or orbitals brings, so the crystal may be unstable against one.", "The values with spin–orbit coupling rest on a further run, with no atom moved. All the others leave it out.", "The hull is built from a list of measured and predicted phases of these elements, in the same method. Most of those were relaxed by a learned potential and then loosely by DFT, which in a few left the potential's cell as it was.", "In our tests the cohesive energies of 22 transition metals missed by 0.4 eV per atom on average, and a compound carries its elements' errors in proportion.", "A label such as C1 counts that element's sites, in the structure's order.", "The formation energy is relative to bcc K, fcc Pt, graphite, N₂ molecules and Cl₂ molecules.", "Our list of phases has no other structure of this formula, so none was compared.", "In our tests on compounds of Rh, Ir, Pd, Pt or Au with oxygen or a halogen, the gap in r²SCAN was typically 30 to 50% narrower than HSE06's, which may itself be too wide."], "values": {"formation_energy_eV_per_atom": -0.333, "energy_above_hull_meV_per_atom": 360, "cohesive_energy_eV_per_atom": 4.92, "band_gap_eV": 2.85, "gap_is_direct": true, "least_direct_gap_eV": 2.85, "density_g_per_cm3": 2.84, "volume_Å3_per_atom": 20.17, "magnetic_order": "none", "formation_energy_with_spin_orbit_eV_per_atom": -0.337, "band_gap_with_spin_orbit_eV": 2.85, "least_direct_gap_with_spin_orbit_eV": 2.85, "dimensions_of_bonding": 3, "is_polar": false, "nearest_neighbours_Å": {"C–N": 1.16, "Pt–C": 2.0, "Pt–Cl": 2.36, "K–N": 2.84}, "neighbours": {"K": "6 N at 2.84 to 3.18 Å, 3 C (1 at 3.27, 1 at 3.29 and 1 at 3.30 Å) and 2 Cl at 3.34 and 3.35 Å [1 more C at 3.46 Å]", "Pt": "4 C (2 at 2.00 and 2 at 2.01 Å) and 2 Cl at 2.36 Å [PtC₄Cl₂ octahedron]", "C1": "1 N at 1.16 Å, 1 Pt at 2.00 Å (N–C–Pt 176°) and 2 K at 3.27 and 3.29 Å", "C2": "1 N at 1.16 Å and 1 Pt at 2.01 Å (N–C–Pt 176°)", "N1 and N2": "1 C at 1.16 Å and 3 K at 2.84 to 3.18 Å", "Cl": "1 Pt at 2.36 Å and 2 K at 3.34 and 3.35 Å"}, "lowest_mixture_of_other_formulas": [{"formula": "N2", "space_group": "Pa-3", "share_of_atoms": 0.308, "formation_energy_eV_per_atom": -0.016, "structure_is_from": "the Materials Project"}, {"formula": "KCl", "space_group": "Fm-3m", "share_of_atoms": 0.308, "formation_energy_eV_per_atom": -2.238, "structure_is_from": "the Materials Project"}, {"formula": "C", "share_of_atoms": 0.308}, {"formula": "Pt", "share_of_atoms": 0.077}], "energy_above_that_mixture_meV_per_atom": 360}, "measured": ["Measured at an unlisted temperature: a = 7.085 Å, b = 9.033 Å, c = 8.531 Å and β = 106.37° (Zeitschrift für Naturforschung B 59, 567, 2004; COD 7222635). The relaxed volume is 0.1% larger. In the measured cell, the relaxed fractional coordinates put every atom within 0.10 Å of its measured place.", "Measured: volume 20.15 Å³/atom (diffraction)."], "structure": {"cell": {"a": 7.131, "b": 8.98, "c": 8.534, "beta": 106.37}, "sites": [["K", "4e", 0.4838, 0.2271, 0.3742], ["Pt", "2a", 0, 0, 0], ["C", "4e", 0.1945, 0.5517, 0.7127], ["C", "4e", 0.2057, 0.5399, 0.3864], ["N", "4e", 0.315, 0.5787, 0.832], ["N", "4e", 0.3317, 0.5614, 0.3283], ["Cl", "4e", 0.1087, 0.2493, 0.037]], "relaxed_in": "r²SCAN", "before_relaxation": {"source": "a measured one from the Crystallography Open Database", "space_group": "P2_1/c", "cell": {"a": 7.085, "b": 9.033, "c": 8.531, "beta": 106.37}, "sites": [["K", "4e", 0.4807, 0.2295, 0.374], ["Pt", "2a", 0, 0, 0], ["C", "4e", 0.1956, 0.5485, 0.7128], ["C", "4e", 0.2047, 0.5375, 0.3847], ["N", "4e", 0.3066, 0.5762, 0.8328], ["N", "4e", 0.3209, 0.5588, 0.32], ["Cl", "4e", 0.1033, 0.2443, 0.0322]]}}, "notes_on_the_results": {"notes": ["No moments survive from a start with parallel spins.", "The band gap is direct, at Γ."]}, "run_times": {"relaxation_and_ground_state": ["r²SCAN single point, 2 runs (26 atoms): 10 s (20 k-points, spin-polarised) and 13 s (72 k-points) on 16 vCPUs (AMD EPYC).", "r²SCAN single point (26 atoms, 16 k-points): 16 s on 4 vCPUs (AMD EPYC).", "r²SCAN relaxation (26 atoms, 20 k-points, 5 steps): 10 s on 16 vCPUs (AMD EPYC).", "r²SCAN single point with band energies, 2 runs (26 atoms, 24 k-points): 9 s (bands at 21 k-points) and 15 s (bands at 70 k-points) on 16 vCPUs (AMD EPYC).", "r²SCAN+SOC single point with band energies (26 atoms, 16 k-points, bands at 11 k-points): 19 s on 16 vCPUs (AMD EPYC).", "Together these used 21 vCPU-minutes."]}}